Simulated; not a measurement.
{"formula": "Ba2GdNpO6", "space_group": "Fm-3m", "property": "band gap", "method": {"name": "HSE06, without phonons or spin–orbit coupling", "program": "dft", "known_error": "We have no test on such magnets, and in our tests on four magnetic dioxides of actinides HSE06 missed the measured gap by 0.3 eV on average."}, "notes": ["Whether the gap is direct is judged in the zone of the magnetic cell, which is twice as large as the crystal's primitive cell and folds its bands.", "HSE06 with spin–orbit coupling isn't set up here for magnets.", "Spin–orbit coupling, which is left out, splits a partly filled f shell, and may change this gap markedly.", "The remaining notes are on the crystal's structure and ground state.", "A partly filled 5f shell has several states in r²SCAN, and a calculation can end in one that is up to 0.1 eV per atom above the lowest, with another gap and another ranking of the magnetic orders.", "The ground state's moments on neptunium are the spins alone, without the orbital moments that spin–orbit coupling brings. The real moments on neptunium, and their order, may be quite different, or they may vanish.", "r²SCAN puts the filled 5f levels of neptunium too high and the empty ones too low, so the real gap may be much wider than r²SCAN's, as it was by 1.5 to 2 eV in our tests of three dioxides.", "r²SCAN can choose the wrong magnetic order, or give one to a crystal that really has none."], "caution": "The crystal's structure or ground state is in some doubt; see the notes after the results.", "structure": {"cell": {"a": 8.78}, "sites": [["Ba", "8c", 0.25, 0.25, 0.25], ["Gd", "4a", 0, 0, 0], ["Np", "4b", 0.5, 0.5, 0.5], ["O", "24e", 0.2573, 0, 0]], "relaxed_in": "r²SCAN", "starting_structure": "a guess, made by putting other elements into another crystal's structure, and relaxing or resizing it with learned potentials"}, "values": {"band_gap_eV": 3.05, "gap_type": "direct", "least_direct_gap_eV": 3.05, "band_gap_with_spin_orbit_eV": null}, "ground_state": {"method": "r²SCAN", "program": "dft", "energy_above_hull_meV_per_atom": 0, "band_gap_eV": 1.06, "magnetic_order": "antiferromagnetic"}, "notes_on_the_results": {"notes": ["The remaining notes are on the crystal's structure and ground state.", "In its magnetic order, a distortion strains the crystal by up to 0.3% and shifts atoms by up to 0.04 Å, which is averaged out in the structure that is given."]}, "run_times": {"this_property": ["HSE06 single point with band energies, 2 runs (20 atoms, 25 k-points, bands at 4 k-points, spin-polarised): 4.5 to 22 min each on 16 vCPUs (AMD EPYC).", "PBEsol+U single point, 2 runs (20 atoms, 16 k-points, spin-polarised): 9 to 24 s each on 4 vCPUs.", "PBEsol+U search for the lowest filling of the orbitals (20 atoms, 16 k-points, spin-polarised, light settings): 3.0 min on 4 vCPUs (AMD EPYC).", "Together these used 7.2 vCPU-hours."]}}